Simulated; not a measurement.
{"formula": "AgIn2PSe2", "space_group": "I-4m2", "property": "piezoelectric response", "method": {"name": "r²SCAN+rVV10, from the Berry phases and stresses of strained cells, the Born charges and the vibrations at Γ, at 0 K, with the response to a field in r²SCAN", "program": "dft", "known_error": "In our tests of r²SCAN on three crystals like wurtzite, d₃₃ was 2 to 20% from the measured one, and a soft crystal's coefficients, or those whose electrons' and atoms' parts largely cancel, can be much further off."}, "notes": ["The coefficients are the independent ones of one domain, in Voigt's notation, with x along a and y in the plane of a and b. e is for a held strain, and d for a free crystal.", "The remaining notes are on the crystal's structure and ground state.", "r²SCAN+rVV10 puts Cu's and Ag's filled d levels too high, so such a compound's gap is typically 0.6 to 1.1 eV too narrow, and can close."], "caution": "Some of these results are doubtful; see the notes after them.", "structure": {"cell": {"a": 4.181, "c": 18.456}, "sites": [["Ag", "2a", 0, 0, 0], ["In", "4e", 0, 0, 0.329], ["P", "2c", 0, 0.5, 0.25], ["Se", "4f", 0, 0.5, 0.5865]], "relaxed_in": "r²SCAN+rVV10", "starting_structure": "a calculated one, made by putting other elements into a structure from the Materials Project or the Crystallography Open Database and relaxing it with the learned potential PET-OMat"}, "values": {"largest_longitudinal_e_C_per_m2": 0.23, "largest_longitudinal_d_pC_per_N": 5.5, "largest_shear_d_pC_per_N": 11.2, "size_of_hydrostatic_d_pC_per_N": 0.0, "largest_longitudinal_g_mV_m_per_N": 51.0, "largest_thickness_coupling_k2_percent": 0.6, "largest_shear_thickness_coupling_k2_percent": 2.1, "largest_clamped_film_e31f_C_per_m2": 0.25, "largest_harvesting_figure_GPa": 0.6, "e_C_per_m2": {"e15": 0.21, "e31": 0.18}, "d_pC_per_N": {"d15": 11.2, "d31": 3.1}, "elastic_constants_GPa": {"C11": 92.0, "C12": 33.8, "C13": 51.1, "C33": 76.5, "C44": 18.6, "C66": 10.6}}, "ground_state": {"method": "r²SCAN+rVV10", "program": "dft", "energy_above_hull_meV_per_atom": 16, "magnetic_order": "none"}, "notes_on_the_results": {"notes": ["The longitudinal e is largest in size along (x, y, z) = (0.82, 0.00, 0.58), at +0.23 C/m². Of that, −0.78 comes from the electrons with the atoms held, and +1.01 from the atoms' shifts.", "A plate's most nearly longitudinal thickness vibration has a coupling k² of up to 0.6%, with the plate's normal along (x, y, z) = (0.80, 0.00, 0.61). Along it, the static permittivity with the cell held is 11.9, and the stiffness against stretching is 88 GPa. A shear thickness vibration's k² is up to 2.1%, with the normal along a.", "In a film that its substrate holds in the plane, the transverse coefficient e₃₁,f, which is the charge on its faces for a stretch in the plane, is up to 0.25 C/m² in size, with the film's normal along (x, y, z) = (0.83, 0.00, 0.55). The harvesting figure e₃₁,f²/ε is up to 0.6 GPa, with the normal along (x, y, z) = (0.83, 0.00, 0.56), where the film's relative permittivity is 12.1.", "In size, the largest longitudinal d is 5.5 pC/N, along (x, y, z) = (0.82, 0.00, 0.58). The largest voltage coefficient g of a plate with electrodes on its faces, which is d over the free crystal's permittivity, both along its normal, is 51.0 mV m/N, along (x, y, z) = (0.80, 0.00, 0.59). The largest shear coefficient of any cut is 11.2 pC/N in size, with the field along a, and the shear in a plane that contains the field. The crystal isn't polar, so an equal pressure on all sides gives no polarisation.", "The electrons' and the atoms' parts largely cancel, so e and the figures that follow from it are rough."]}, "run_times": {"this_property": ["r²SCAN+rVV10 finite-difference Γ-point phonons with their ground state (6 atoms, 243 k-points): 92 s on 16 vCPUs (AMD EPYC).", "r²SCAN DFPT permittivity and Born charges with their ground state (6 atoms, 243 k-points, 1,176-point k-mesh for the field's response in a reduced basis): 90 s on 16 vCPUs (AMD EPYC).", "r²SCAN+rVV10 single point with Berry-phase polarisation, 5 runs (6 atoms, 11×11×11 k-mesh): 21 to 81 s each on 16 vCPUs (AMD EPYC), summing to 4.0 min.", "Together these used 1.9 vCPU-hours."]}}